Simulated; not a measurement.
{"formula": "SrWO4", "space_group": "I4_1/a", "property": "a calculation that gave no result", "of": {"calculation": "a search for hops corrected by DFT", "settings": {"ion": "O", "by": "interstitial", "directions": 1}}, "method": {"name": "a search for hops corrected by DFT, for the crystal as relaxed in r²SCAN", "program": "UPET 0.3.1, and the DFT code"}, "notes": ["The remaining notes are on the crystal's structure and ground state.", "In a wide-gap oxide of Ti, V, Nb, Ta, Mo or W, the gap in r²SCAN is typically 0 to 15% below the measured edge of absorption, by our tests."], "caution": "Some of these results are doubtful; see the notes after them.", "structure": {"origin_choice": 2, "cell": {"a": 5.431, "c": 11.93}, "sites": [["Sr", "4a", 0, 0.25, 0.125], ["W", "4b", 0, 0.25, 0.625], ["O", "16f", 0.1411, 0.015, 0.7076]], "relaxed_in": "r²SCAN", "starting_structure": "a calculated one from the Materials Project"}, "ground_state": {"method": "r²SCAN", "program": "dft", "energy_above_hull_meV_per_atom": 0, "magnetic_order": "none"}, "notes_on_the_results": {"notes": ["No barrier is given for interstitial O, since DFT didn't settle the interstitial in 10 steps from the learned potential's structure. The search ran in the learned potential PET-OMat, in a supercell of 96 atoms that repeats every 10.9 Å, with the crystal's lattice held. The interstitial is made by adding O²⁻, against a uniform background charge. As the potential relaxes it in this supercell, without DFT, the interstitial can rest in several forms. Form A is a pair of O atoms 2.17 Å apart that share one O site. Form B, which is 0.03 eV higher, is at (0.34, 0.38, 0.73), with 1 W at 2.00 Å and 1 O at 1.52 Å. Form C, which is 0.22 eV higher, is at (0.27, 0.16, 0.69), with 1 W at 2.02 Å and 1 O at 1.50 Å. Form D, which is 0.69 eV higher, is at (0.29, 0.42, 0.02), with 1 W at 2.17 Å and 1 O at 1.47 Å. In r²SCAN, form A is the lowest, and form B is as low and form C is 0.15 eV higher. As DFT relaxed form C, an atom moved 0.8 Å, so its energy may be another form's. Energies are counted from the interstitial's lowest form, and the potential's values, in the same supercell, are in brackets. Those, and the lengths of the hops, come from structures that the potential relaxed and DFT didn't. The interstitial's hop calculated in r²SCAN is one from form A to form A, in which 3 atoms move together, by 1.47, 1.32 and 0.91 Å, with its saddle at 0.29 eV (0.37). DFT's steps broke off before they had settled the form that is 0.15 eV higher, so that energy is only the last step's, and is no result. The potential's own energies, on structures that it relaxed and DFT didn't, give 0.37 eV in this supercell. Taken as they stand, DFT's give a path along c at 0.29 eV. That figure comes from a run that broke down, so it is no result. Within one search, any second potential only recalculates the energies, with no atom moved, and its figures aren't given here.", "In hindsight, the atoms don't move in step in the hop whose moves are 1.47, 1.32 and 0.91 Å, though they're said to move together. At the top of its path, at least one of them has under a third of the fastest one's pace, for the length of its move."]}, "run_times": {"this_calculation": ["The learned potential PET-MAD, relaxations and nudged elastic bands for an interstitial's hops (97 atoms, at least 6 paths, minima and saddles relaxed again with 193 atoms): 2.1 h on 16 vCPUs (Intel Xeon).", "The learned potential PET-OMat, relaxations and nudged elastic bands for an interstitial's hops (97 atoms, at least 17 paths, minima and saddles relaxed again with 193 atoms): 2.0 h on 16 vCPUs (AMD EPYC).", "The learned potential PET-OMat, finite-difference Hessian to precondition DFT's steps, 4 runs (97 atoms): 83 to 86 s each on 4 vCPUs (AMD EPYC), summing to 5.7 min.", "r²SCAN single point, 31 runs (97 atoms, 1 k-point, charged cell): 25 to 45 s each on 4 vCPUs (AMD EPYC), summing to 18 min.", "Together these used 67 vCPU-hours."]}}